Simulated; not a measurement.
{"formula": "Cr2TcAsO6", "space_group": "P1", "property": "magnetic ordering temperature, exchange couplings and magnons", "method": {"name": "r²SCAN+U (U = 1 eV on Cr) fit to collinear orders' energies, with a classical Monte Carlo", "program": "The DFT code and UppASD 6.0.2", "known_error": "On oxides and fluorides with a U it was mostly too low, and came within a quarter of the measured ordering temperature for 7 of 9 in our first test but only 1 of 11 in a second, where it gave 0.1 to 2 times the measured one, and it was far too high for a ferromagnetic iodide."}, "notes": ["The couplings are from the energies of collinear orders, with the relaxed crystal held. 26 runs were made, in cells of up to 20 atoms. The k-meshes have 90 to 180 points.", "In a ferrimagnet the Curie–Weiss temperature describes only the susceptibility far above the transition, and says little about the transition itself.", "The Curie–Weiss temperature is much rougher than an ordering temperature, and can have the wrong sign where couplings compete.", "A coupling's neighbours are the number of such pairs that an atom of its first site has, on average.", "With a U the couplings and magnons may still be too strong. Classical spins order too low, which can hide that in the temperature.", "An element's sites are numbered as they come in the structure.", "The remaining notes are on the crystal's structure and ground state.", "r²SCAN+U can choose the wrong magnetic order, or give one to a crystal that really has none."], "caution": "Some of these results are doubtful; see the notes after them.", "structure": {"cell": {"a": 4.994, "b": 5.068, "c": 5.796, "alpha": 65.9, "beta": 88.61, "gamma": 60.92}, "sites": [["Cr", "1a", 0, 0, 0], ["Cr", "1a", 0.466, 0.0612, 0.4247], ["Tc", "1a", 0.6729, 0.6501, 0.026], ["As", "1a", 0.2175, 0.5631, 0.6261], ["O", "1a", 0.045, 0.5602, 0.2054], ["O", "1a", 0.2755, 0.815, 0.7603], ["O", "1a", 0.3882, 0.8662, 0.2134], ["O", "1a", 0.595, 0.1356, 0.7615], ["O", "1a", 0.7364, 0.1953, 0.2115], ["O", "1a", 0.9488, 0.4555, 0.7939]], "relaxed_in": "r²SCAN+U (U = 1 eV on Cr)", "starting_structure": "a calculated one from the Alexandria database"}, "values": {"curie_temperature_K": 291, "mean_field_temperature_K": 507, "curie_weiss_temperature_K": -524, "model_keeps_the_order": true, "magnon_bandwidth_meV": 128, "spin_wave_stiffness_meV_Å2": 244, "exchange_stiffness_pJ_per_m": 3.4, "mean_spins_with_what_they_induce_μB": {"Cr1": 3.0, "Cr2": 4.0, "Tc": 3.0}, "chief_couplings": [{"pair": "Cr1–Tc", "distance_Å": 2.91, "neighbours": 1, "spins": "opposed", "J_meV": -40.5}, {"pair": "Cr1–Tc", "distance_Å": 2.91, "neighbours": 1, "spins": "opposed", "J_meV": -22.3}, {"pair": "Cr1–Tc", "distance_Å": 2.95, "neighbours": 1, "spins": "opposed", "J_meV": -21.1}, {"pair": "Cr2–Tc", "distance_Å": 3.12, "neighbours": 1, "spins": "opposed", "J_meV": -21.3}, {"pair": "Cr2–Tc", "distance_Å": 3.54, "neighbours": 1, "spins": "opposed", "J_meV": -25.1}, {"pair": "Cr2–Tc", "distance_Å": 3.54, "neighbours": 1, "spins": "opposed", "J_meV": -16.2}, {"pair": "Cr2–Tc", "distance_Å": 3.64, "neighbours": 1, "spins": "opposed", "J_meV": -53.5}, {"pair": "Cr1–Cr2", "distance_Å": 3.75, "neighbours": 1, "spins": "parallel", "J_meV": -5.5}, {"pair": "Tc–Tc", "distance_Å": 4.99, "neighbours": 2, "spins": "parallel", "J_meV": -9.7}]}, "ground_state": {"method": "r²SCAN+U", "program": "dft", "energy_above_hull_meV_per_atom": 270, "magnetic_order": "ferrimagnetic"}, "notes_on_the_results": {"notes": ["They are fitted to E = −Σ J e·e over pairs of unit vectors, so a positive J favours parallel spins. There are 16 couplings, out to 5.0 Å, which take in those of longer bonds. Of the couplings, 7 are too small to tell from none, and taken as none. The fit misses the energies by 3.4 meV per spin, where those energies span 140 meV per spin. So large a misfit could hide weak couplings that matter, so the results are rough.", "All of one atom's couplings add up to: Cr1 +78.4, Cr2 +111, Tc +181 meV. In such a sum each counts as positive where it favours this order. In the model, parallel spins lie 133 meV per spin above this order, with the structure held.", "In the model this order is stable against every small turn, so no spiral, canting or other order lies lower.", "The magnons are from linear spin-wave theory without anisotropy. Their stiffness is the geometric mean of three principal values that run from 160 to 400 meV Å².", "With the same couplings, quantum spins that all had one S would have mean-field and Curie–Weiss temperatures (S + 1)/S times as large as these classical ones. But the model's moments differ in size, and if the real spins do too, no such factor holds.", "The remaining notes are on the crystal's structure and ground state.", "The crystal has moments on Tc, which has no U, and in our tests on such compounds the gap in r²SCAN+U was typically a third of HSE06's."]}, "run_times": {"this_property": ["r²SCAN+U single point, 26 runs (spin-polarised): from 9 s (10 atoms, 180 k-points) to 60 s (20 atoms, 90 k-points) on 16 vCPUs, summing to 11 min.", "UppASD, classical Heisenberg Monte Carlo temperature scan with the model's ground state and spin waves (3 spins and 9 couplings per cell, supercells of some thousands of spins): 19 s on 16 vCPUs (AMD EPYC).", "Together these used 3.0 vCPU-hours."]}}